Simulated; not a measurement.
{"formula": "Ag2CrO4", "space_group": "Pnma", "property": "relaxed structure and ground state", "method": {"name": "optB86b-vdW", "program": "VASP 6.6.1", "in_general": "The crystal is relaxed with density functional theory in VASP, a plane-wave PAW code, using optB86b-vdW, a nonlocal van der Waals functional, with spin. DFT starts from a learned potential's guess (PET-MAD or PET-OMat) where that lies near the starting structure, and from the starting structure too where the guess goes far. A few collinear magnetic orders are tried wherever a moment survives, and the relaxation keeps the starting symmetry unless such an order lowers it. All this is at 0 K, for perfectly ordered crystals, without zero-point energy, spin–orbit coupling or a Hubbard U. VASP gives the energies, forces and stresses, and our own optimiser moves the atoms and the cell, with the stress corrected for the finite cutoff."}, "values": {"volume_Å3_per_atom": 13.71, "density_g_per_cm3": 5.74, "formation_energy_eV_per_atom": -1.165, "band_gap_eV": 1.23, "least_direct_gap_eV": 1.3, "magnetic_order": "none"}, "structure": {"cell": {"a": 9.981, "b": 6.931, "c": 5.547}, "sites": [["Ag", "4a", 0, 0, 0], ["Ag", "4c", 0.139, 0.25, 0.5083], ["Cr", "4c", 0.3177, 0.25, 0.0256], ["O", "4c", 0.1514, 0.25, 0.0834], ["O", "4c", 0.3496, 0.25, 0.7319], ["O", "8d", 0.1143, 0.5544, 0.6513]], "relaxed_in": "optB86b-vdW", "starting_structure": "a measured one from the Crystallography Open Database", "before_relaxation": {"space_group": "Pnma", "cell": {"a": 10.063, "b": 7.029, "c": 5.54}, "sites": [["Ag", "4a", 0, 0, 0], ["Ag", "4c", 0.134, 0.25, 0.4967], ["Cr", "4c", 0.3161, 0.25, 0.0161], ["O", "4c", 0.1506, 0.25, 0.0677], ["O", "4c", 0.3502, 0.25, 0.7211], ["O", "8d", 0.1155, 0.5647, 0.6417]]}}, "measured": ["Measured at an unlisted temperature: a = 10.063 Å, b = 7.029 Å and c = 5.540 Å (Hackert and Jacobson, Journal of Solid State Chemistry, 1971; COD 1509782). The relaxed volume is 2.1% smaller. In the measured cell, the relaxed fractional coordinates put every atom within 0.10 Å of its measured place."], "notes_on_the_results": {"notes": ["Relaxed Ag₂CrO₄: space group Pnma, 28 atoms in the primitive cell, 13.71 Å³ per atom, 5.74 g/cm³", "Neighbours: Ag1 has 6 O (2 at 2.28, 2 at 2.34 and 2 at 2.63 Å) [AgO₆ octahedron, uneven bonds]. Ag2 has 6 O (4 at 2.27 to 2.44 and 2 at 3.00 Å) [2 more O at 3.19 to 3.23 Å]. Cr has 4 O (1 at 1.66, 2 at 1.67 and 1 at 1.69 Å) [CrO₄ tetrahedron]. O1 has 1 Cr at 1.69 Å and 3 Ag (2 at 2.34 and 1 at 2.36 Å). O2 has 1 Cr at 1.66 Å and 3 Ag (1 at 2.44 and 2 at 2.63 Å). O3 has 1 Cr at 1.67 Å and 3 Ag (1 at 2.27, 1 at 2.28 and 1 at 3.00 Å). The shortest Ag–Cr distance is 3.21 Å and Ag–Ag 3.47 Å.", "DFT ends in this structure both from the starting structure and from a learned potential's guess.", "Formation energy: −1.165 eV per atom, from fcc Ag (space group Fm-3m), antiferromagnetic bcc Cr (space group Im-3m) and O₂ molecules.", "Magnetism: no moments. No lower state came from starting with parallel or opposed spins.", "Band gap (optB86b-vdW): 1.23 eV, indirect, from Γ to a point near k = (0, 0, 0.38). The least direct gap is 1.30 eV, at a point near k = (0, 0, 0.28). Here k is in the reciprocal axes of the conventional cell."]}, "run_times": {"this_calculation": ["The learned potential PET-OMat, first guess at the structure, which DFT may not use (28 atoms): 11 s on 4 vCPUs (AMD EPYC).", "VASP, optB86b-vdW single point, 5 runs (28 atoms): from 2.1 min (18 k-points, light settings) to 5.1 min (48 k-points) on 32 vCPUs, summing to 20 min.", "The learned potential PET-OMat, finite-difference Hessian to precondition DFT's relaxation, 2 runs (28 atoms): 9 to 17 s each on 4 vCPUs.", "VASP, optB86b-vdW relaxation, 2 runs (28 atoms, 5 steps): 11 min (12 k-points) and 14 min (18 k-points) on 32 vCPUs (AMD EPYC).", "VASP, optB86b-vdW single point with band energies (28 atoms, 24 k-points, bands at 71 k-points): 14 min on 32 vCPUs (AMD EPYC).", "Together these used 31 vCPU-hours."]}}